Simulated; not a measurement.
{"formula": "La4CuZnRh2O12", "space_group": "P-1", "property": "relaxed structure and formation energy", "method": {"name": "r²SCAN", "program": "dft", "known_error": "On oxides and halides in our tests, it missed measured formation enthalpies by 0.07 eV per atom and volumes by 1% on average. Its competing phases and elements may have used any of our builds. Put on one zero, their energies agreed within 0.13 meV per atom in nine of ten, but about one magnetic run in fifty ended in another state."}, "notes": ["A learned potential took the relaxation's first steps, and DFT finished it. No distortion of lower symmetry was looked for, except any that an order of spins or orbitals brings, so the crystal may be unstable against one.", "The hull is built from a list of measured and predicted phases of these elements, in the same method. Most of those were relaxed by a learned potential and then loosely by DFT, which in a few left the potential's cell as it was.", "In our tests the cohesive energies of 22 transition metals missed by 0.4 eV per atom on average, and a compound carries its elements' errors in proportion.", "A label such as La1 counts that element's sites, in the structure's order.", "Our list of phases has no other structure of this formula, so none was compared.", "The relaxed crystal is itself among the listed phases, one from the Materials Project.", "r²SCAN binds monovalent Cu in oxides too weakly against divalent Cu and the metal, by about 0.1 eV for each Cu atom in our test against measurement. So it makes Cu₂O unstable against CuO and Cu, though the real one is stable.", "Without a U, r²SCAN can turn an insulating oxide or halide with moments into a metal.", "The calculation leaves out spin–orbit coupling, which is strong on Rh, and can change or remove the moments, and with them the order and any gap.", "r²SCAN can give a metal moments that are too large, or that the real one lacks, and can choose the wrong order."], "caution": "Some of these results are doubtful; see the notes after them.", "values": {"formation_energy_eV_per_atom": -2.413, "energy_above_hull_meV_per_atom": 3, "cohesive_energy_eV_per_atom": 5.72, "band_gap_eV": 0.0, "states_at_fermi_level_per_eV_per_atom": 0.22, "unenhanced_sommerfeld_coefficient_mJ_per_K2_per_mol_of_atoms": 0.51, "density_g_per_cm3": 7.28, "volume_Å3_per_atom": 12.35, "magnetic_order": "ferromagnetic", "kind_of_order_is_decided_in_this_method": true, "net_moment_μB_per_formula_unit": 3.0, "dimensions_of_bonding": 3, "is_polar": false, "nearest_neighbours_Å": {"Rh–O": 1.99, "Cu–O": 2.03, "Zn–O": 2.04, "La–O": 2.39}, "neighbours": {"La1 and La2": "8 O at 2.39 to 2.78 Å [2 more O at 3.21 to 3.24 Å]", "Cu": "6 O (2 at 2.03, 2 at 2.05 and 2 at 2.06 Å) [CuO₆ octahedron]", "Zn": "6 O (2 at 2.04, 2 at 2.08 and 2 at 2.09 Å) [ZnO₆ octahedron]", "Rh1 and Rh2": "6 O at 1.99 to 2.04 Å [RhO₆ octahedron]", "O1": "1 Cu at 2.03 Å, 1 Rh at 2.04 Å (Cu–O–Rh 152°) and 2 La at 2.39 and 2.49 Å", "O2 and O4": "1 Rh at 1.99 Å, 1 Zn at 2.08 to 2.09 Å (Rh–O–Zn 152°) and 3 La at 2.43 to 2.78 Å", "O3 and O5": "1 Rh at 2.02 to 2.03 Å, 1 Cu at 2.05 to 2.06 Å (Rh–O–Cu 152°) and 3 La at 2.42 to 2.76 Å", "O6": "1 Rh at 2.02 Å, 1 Zn at 2.04 Å (Rh–O–Zn 153°) and 2 La at 2.39 and 2.49 Å"}, "shortest_distances_of_other_pairs_Å": {"La–Cu": 3.21, "La–Rh": 3.21, "La–Zn": 3.23, "La–La": 3.88, "Cu–Rh": 3.95, "Zn–Rh": 3.95}, "lowest_mixture_of_other_formulas": [{"formula": "La2ZnRhO6", "space_group": "P2_1/c", "share_of_atoms": 0.5, "formation_energy_eV_per_atom": -2.503, "structure_is_from": "the Materials Project"}, {"formula": "LaCu2O4", "space_group": "C2/c", "share_of_atoms": 0.175, "formation_energy_eV_per_atom": -1.852, "structure_is_from": "the Materials Project"}, {"formula": "LaRhO3", "space_group": "Pnma", "share_of_atoms": 0.167, "formation_energy_eV_per_atom": -2.389, "structure_is_from": "the Materials Project"}, {"formula": "La5Rh2O12", "space_group": "C2/m", "share_of_atoms": 0.158, "formation_energy_eV_per_atom": -2.791, "structure_is_from": "Alexandria"}], "energy_above_that_mixture_meV_per_atom": 3}, "structure": {"cell": {"a": 5.55, "b": 5.63, "c": 7.907, "alpha": 90.18, "beta": 90, "gamma": 90.03}, "sites": [["La", "2i", 0.0074, 0.5476, 0.7522], ["La", "2i", 0.4896, 0.0488, 0.7509], ["Cu", "1a", 0, 0, 0], ["Zn", "1h", 0.5, 0.5, 0.5], ["Rh", "1b", 0, 0, 0.5], ["Rh", "1e", 0.5, 0.5, 0], ["O", "2i", 0.0858, 0.0193, 0.2491], ["O", "2i", 0.1985, 0.2871, 0.5448], ["O", "2i", 0.2058, 0.2948, 0.9554], ["O", "2i", 0.2879, 0.7991, 0.5439], ["O", "2i", 0.2967, 0.7908, 0.9545], ["O", "2i", 0.418, 0.5187, 0.2489]], "relaxed_in": "r²SCAN", "before_relaxation": {"source": "a calculated one from the Materials Project", "space_group": "P-1", "cell": {"a": 5.596, "b": 5.685, "c": 7.944, "alpha": 90.25, "beta": 90.04, "gamma": 90.05}, "sites": [["La", "2i", 0.009, 0.5499, 0.7517], ["La", "2i", 0.4903, 0.0507, 0.7508], ["Cu", "1a", 0, 0, 0], ["Zn", "1h", 0.5, 0.5, 0.5], ["Rh", "1b", 0, 0, 0.5], ["Rh", "1e", 0.5, 0.5, 0], ["O", "2i", 0.0889, 0.0233, 0.2511], ["O", "2i", 0.196, 0.2917, 0.5464], ["O", "2i", 0.204, 0.2987, 0.9533], ["O", "2i", 0.2932, 0.8011, 0.5464], ["O", "2i", 0.3009, 0.7932, 0.9533], ["O", "2i", 0.4113, 0.5232, 0.2477]]}}, "notes_on_the_results": {"notes": ["The states at the Fermi level are averaged over about 0.1 eV. Its bands overlap so little that this average may be what gives it most of them, so they and the Sommerfeld coefficient are only rough.", "Through its 8 O, La1 shares faces with 1 Cu and 1 Rh, edges with 4 La, 2 Zn and 2 Rh, and corners with 6 La, 1 Cu and 1 Rh. Through its 8 O, La2 shares faces with 1 Zn and 1 Rh, edges with 4 La, 2 Cu and 2 Rh, and corners with 6 La, 1 Zn and 1 Rh. Through its 6 O, Cu shares faces with 2 La, edges with 4 La, and corners with 2 La and 6 Rh. Through its 6 O, Zn shares faces with 2 La, edges with 4 La, and corners with 2 La and 6 Rh. Through its 6 O, Rh1 shares faces with 2 La, edges with 4 La, and corners with 2 La, 2 Cu and 4 Zn. Through its 6 O, Rh2 shares faces with 2 La, edges with 4 La, and corners with 2 La, 4 Cu and 2 Zn.", "The formation energy is relative to double hcp La, fcc Cu, hcp Zn, fcc Rh and O₂ molecules.", "Any gap is under 0.05 eV, as the valence and conduction bands touch or nearly do."]}, "run_times": {"relaxation_and_ground_state": ["The learned potential PET-MAD, first guess at the structure, which DFT may not use (20 atoms): 13 s on 4 vCPUs (Intel Xeon).", "r²SCAN single point, 27 runs: from 8 s (20 atoms, 72 k-points, light settings) to 2.6 min (40 atoms, 196 k-points, spin-polarised) on 16 vCPUs (AMD EPYC), summing to 15 min.", "r²SCAN relaxation, 2 runs (spin-polarised): 77 s (20 atoms, 150 k-points, 8 steps) and 2.2 min (40 atoms, 100 k-points, 6 steps) on 16 vCPUs (AMD EPYC).", "r²SCAN single point with band energies, 4 runs (20 atoms, 392 k-points, spin-polarised): from 65 s (bands at 30 k-points) to 1.8 min (bands at 454 k-points) on 16 vCPUs (AMD EPYC), summing to 5.3 min.", "Together these used 6.4 vCPU-hours."]}}